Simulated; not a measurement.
{"formula": "AgAu4In", "space_group": "C2/m", "property": "band gap", "method": {"name": "HSE06, without phonons or spin–orbit coupling", "program": "dft", "known_error": "In our tests HSE06 closed several narrow gaps, of up to 0.3 eV, and an optical one of 0.75 eV. A zero can also be false where the real crystal has a lower symmetry."}, "structure": {"cell": {"a": 5.061, "b": 8.915, "c": 5.046, "beta": 107.85}, "sites": [["Ag", "2a", 0, 0, 0], ["Au", "4g", 0, 0.3341, 0], ["Au", "4h", 0, 0.1653, 0.5], ["In", "2d", 0, 0.5, 0.5]], "relaxed_in": "r²SCAN", "starting_structure": "a calculated one from the Alexandria database"}, "values": {"band_gap_eV": 0.0, "band_gap_with_spin_orbit_eV": null}, "ground_state": {"method": "r²SCAN", "program": "dft", "energy_above_hull_meV_per_atom": 16, "band_gap_eV": 0.0, "band_gap_with_spin_orbit_eV": 0.0, "magnetic_order": "none"}, "notes_on_the_results": {"notes": ["HSE06 with spin–orbit coupling wasn't run, since so plain a metal would have no gap with it either."]}, "run_times": {"this_property": ["HSE06 single point with band energies (6 atoms, 135 k-points, bands at 8 k-points): 95 s on 16 vCPUs (AMD EPYC)."]}}